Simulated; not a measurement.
{"subject": "A step of wet etching: the Sn–O bond of Sn(CH₃)₂(OH)–OSn(OH)₂CH₃, attacked in water by HF₂⁻, with 3 further water molecules", "context": "The cluster is a free molecule that stands for one site of a tin-oxo resist, with no lattice to hold it. A metal starts with at most four neighbours here, fewer than it has in many solids, and so may react far more easily than its film. Its levels include its uptake of water, which is taken to be fast, so they aren't like for like with a nonmetal's. It can take up only the case's own few waters, which it shares with any second metal, so it may still have too few. The etchant is met in buffered and dilute HF. Clusters and etchants are crossed systematically, so this needn't be a workable etch, and one step's rate isn't a film's etch rate.", "cluster_smiles": "[CH3][Sn]([OH])([OH])[O:2][Sn:1]([CH3])([CH3])[OH]", "etchant_smiles": "[F-:3].F", "numbered_atoms": "1 is the centre, 2 leaves it, and 3 or an atom like it attacks. Protons on N, O, S and halogens are free to move, so the names are of the starting forms.", "total_charge": -1, "method": {"search": "A learned potential (OrbMol-v2), with a correction for the solvent that we fitted to DFT, searched at random for the complexes, intermediates and saddles, with protons passing directly or by way of the other molecules. It kept only paths on which the named etchant breaks the named bond, though a water may bind the centre too, and which leave the cluster's other bonds whole. So an attack by another of the molecules, on another bond or on a capping group may be faster. It also left out structures with a further bridge to a metal, which can be much lower. Most of that search ran on a quicker network that we taught to copy the potential, which then refined the lowest. A second search tried more of the waters on each metal, and other ways of sharing them and their protons, at the minima and saddles of the likelier paths, and a third did so again at those that then seemed to decide the barrier. DFT converged those that seemed clearly lower, and ωB97M-V chose among them. B3LYP-D4 binds each of a metal's ligands about 10 kJ/mol more weakly than ωB97M-V. That, and its liking for H₃O⁺, were then allowed for in choosing those forms, the paths and the side wells. All structures are closed shells, so no path by way of radicals, or of the solid's own electrons and holes, was searched.", "structures_and_vibrations": "B3LYP-D4 in PySCF, in a C-PCM continuum of water with SMD's radii (but at least 2 Å for metals), then converged the lowest candidates, followed each saddle downhill to both its ends by relaxations in short steps, and gave the vibrations, by differences of its forces. Its basis is def2-SVP on H to F, and def2-TZVP on heavier atoms without the main groups' f functions, with diffuse functions on N, chalcogens and halogens. Every structure, vibration and energy here is from DFT or beyond. ", "energies": "Final energies are single points by PySCF, in the def2-TZVPD basis with density fitting, in SMD's continuum of water at 25 °C, with SMD18's radii for Br and I and at least 2 Å for each metal. Elements past Kr have def2's scalar-relativistic core potentials, and there is no other relativity, no spin–orbit coupling and no counterpoise correction. The second continuum is C-PCM, with 1.2 times the van der Waals radii (1.32 Å for H, and at least 2.4 Å for metals) and no surface tensions. The values in a vacuum are on the same structures. There most ions with two or more negative charges don't bind their last electrons, which only the basis holds in. CCSD(T) is a composite estimate of its basis limit in a vacuum, with ωB97M-V's solvation energy added: Hartree–Fock in quadruple zeta, MP2's correlation extrapolated from triple and quadruple zeta (both by PySCF), and Psi4's DLPNO-CCSD(T) less its local MP2 in triple zeta, with its normal cut-offs, but for a tight one on pairs and looser ones on triples. The bases are jun-cc-pV(n+d)Z for H, B to F and Al to Cl, cc-pwCVnZ for the d block, and aug-cc-pwCVnZ less its highest diffuse shell for the heavier p block, with core potentials from Cu on. The d block's outer cores and the heavier p block's d shells are correlated, and other cores are frozen. On 14 small reactions of ours, the local approximation was 0.014 eV (0.6% of their mean size) from canonical CCSD(T) on average, and at most 0.04 eV (3%), and bound every complex a little too weakly.", "charges_and_bond_orders": "Charges, Wiberg's bond orders (both in intrinsic atomic orbitals) and frontier levels are ωB97M-V's in SMD. Atoms are numbered by their lines in that point's own structure, and angles are in degrees.", "free_energies": "A free energy adds to each method's energy the zero-point and thermal terms of a rigid rotor and harmonic oscillator, with Grimme's free-rotor entropy for soft modes, at 1 mol/L. Each state is the lowest arrangement that was found for it, with no symmetry number or entropy of conformers, so values are for one bond. Changes of conformer and of hydrogen bonds, the moves of protons away from an intermediate's centre or within the reactants' and products' complexes, and a metal's uptake of water are all taken to be fast.", "barriers_and_rates": "The barrier is the largest rise in free energy along the path, from the separate reactants, their complex, or any intermediate that is reached before that rise's top. B3LYP-D4, with estimated thermal terms, judges which minima off the path are so reached. But where such a minimum seemed deep enough to raise the barrier, and its way in lay within about 30 kJ/mol of that top, ωB97M-V at 25 °C settles it for all methods. Every method's barrier is along the path that is lowest by ωB97M-V, which needn't be its own lowest. Rates are Eyring's, with no tunnelling or recrossing. The continuum is that of pure water at 25 °C at every temperature, which is a rough stand-in for a hot or concentrated bath, and its own entropy is counted in the energy. Bringing molecules together costs a gas's entropy here, so a barrier from the separate reactants probably grows too fast with temperature, by roughly 15 kJ/mol in 100 K, and these rates give no reliable activation energy."}, "known_errors": "These calculations missed their check against measurements, in every method. On 31 measured rates of molecules in water, ωB97M-V's barriers are 13 kJ/mol (17%) off on average, which is over a hundredfold in rate. It orders 49 of 53 clearly different pairs of molecules' rates rightly, but its differences are about as far off as the measured ones are large. Against 19 etch rates of Si, Ge and their compounds, each taken as one site's barrier, it's 27 kJ/mol (30%) off, and orders only 16 of 21 clear pairs rightly, so it doesn't predict selectivities. Its 22 activation energies are 30 kJ/mol (51%) too low on average. No molecule tested an oxidation, fluoride's attack on Si, or any bond of Si or Ge but Si–O, and nothing tested HfO₂, ZrO₂, a low-k film or any III–V compound but AlN. For metals, ωB97M-V's barriers are 15 kJ/mol (29%) too low on average for eight exchanges on dissolved Al and Ga. Against nine etch rates of metals' oxides they are 44 (54%) too low, and order only 8 of 14 clear pairs rightly. In our own tests, three new searches in place of the one, with an earlier and less thorough way of following them up, moved 102 barriers by 4 kJ/mol (6%) on average, 13 of them by over 10, and by at most 26. Converging and vibrating the structures again in a triple-zeta basis on every atom moved 21 smaller cases' barriers by 1.2 kJ/mol (1.4%) on average, and by at most 4. The forces leave out the grid's response. Adding it, on a finer grid, moved 34 structures' free energies by 0.3 kJ/mol on average (0.4% of a typical barrier), and by at most 3.", "separate_reactants": {"about": "The zero of every level is the cluster alone at 1 mol/L, and the etchant together with its waters at 1 mol/L, each in the continuum. Its metal has taken up no more water there, so the other levels include any that it then binds. The etchant's waters are arranged as in a further search, for forms with fewer hydrogen bonds, whose softer vibrations lower the free energy. ", "cluster": {"centre": "Sn2", "centre's_charge": 1.76, "centre's_neighbours": [{"atoms": "Sn2–O5", "group": "O(Sn), which leaves", "length_ang": 2.024, "bond_order": 0.64, "charge": -1.06, "hydrogen_bonds_accepted": 0}, {"atoms": "Sn2–C1", "group": "CH₃", "length_ang": 2.133, "bond_order": 0.83, "charge": -0.88, "angle_from_the_leaving_atom": 107}, {"atoms": "Sn2–C3", "group": "CH₃", "length_ang": 2.133, "bond_order": 0.84, "charge": -0.88, "angle_from_the_leaving_atom": 106}, {"atoms": "Sn2–O4", "group": "OH", "length_ang": 2.053, "bond_order": 0.6, "charge": -0.93, "hydrogen_bonds_accepted": 1, "angle_from_the_leaving_atom": 100}], "highest_filled_eV": -9.97, "lowest_empty_eV": 0.33}, "etchant_with_its_waters": {"molecules": "HF₂⁻ + 3 H₂O", "highest_filled_eV": -11.33, "imaginary_modes_counted_as_real_per_cm": ["52i"]}}, "mechanism": "binding first: the metal takes a new group, beside its waters or in place of one, and the bond breaks afterwards", "lowest_path_found": [{"point": "the reactants' complex", "molecules": "Sn₂C₃H₁₇O₆⁺ + 2 F⁻ + H₂O", "free_energy_at_25_C_kJ_per_mol": {"ωB97M-V": 14.9, "PBE0-D3(BJ)": 19.4, "r²SCAN-D4": 0.6, "LC-ωPBE-D3(BJ)": 20.7, "ωB97M-V in C-PCM": -0.9}, "energy_without_thermal_terms_by_ωB97M-V_kJ_per_mol": -84.2, "centre": "Sn6", "centre's_charge": 1.72, "centre's_neighbours": [{"atoms": "Sn6–O5", "group": "O(Sn), which leaves", "length_ang": 2.011, "bond_order": 0.65, "charge": -1.01, "hydrogen_bonds_accepted": 1}, {"atoms": "Sn6–C7", "group": "CH₃", "length_ang": 2.134, "bond_order": 0.84, "charge": -0.86, "angle_from_the_leaving_atom": 118}, {"atoms": "Sn6–C8", "group": "CH₃", "length_ang": 2.126, "bond_order": 0.85, "charge": -0.87, "angle_from_the_leaving_atom": 109}, {"atoms": "Sn6–O9", "group": "OH₂", "length_ang": 2.202, "bond_order": 0.38, "charge": -0.79, "hydrogen_bonds_accepted": 0, "angle_from_the_leaving_atom": 90}, {"atoms": "Sn6–O14", "group": "OH₂", "length_ang": 2.452, "bond_order": 0.21, "charge": -0.76, "hydrogen_bonds_accepted": 0, "angle_from_the_leaving_atom": 79}]}, {"point": "saddle 1", "what": "Between the two ends of its descents, Sn6–F10 forms and H33 moves from F10 to O3.", "unstable_mode_per_cm": "66i", "that_mode_mostly_changes": ["Sn6–F10", "O3–H33", "F10–H33"], "free_energy_at_25_C_kJ_per_mol": {"ωB97M-V": 21.7, "PBE0-D3(BJ)": 26.8, "r²SCAN-D4": 8.3, "LC-ωPBE-D3(BJ)": 25.8, "ωB97M-V in C-PCM": 13.7}, "energy_without_thermal_terms_by_ωB97M-V_kJ_per_mol": -63.5, "centre": "Sn6", "centre's_charge": 1.71, "centre's_neighbours": [{"atoms": "Sn6–O5", "group": "O(Sn), which leaves", "length_ang": 2.022, "bond_order": 0.62, "charge": -1.01, "hydrogen_bonds_accepted": 1}, {"atoms": "Sn6–C7", "group": "CH₃", "length_ang": 2.136, "bond_order": 0.83, "charge": -0.86, "angle_from_the_leaving_atom": 116}, {"atoms": "Sn6–C8", "group": "CH₃", "length_ang": 2.135, "bond_order": 0.83, "charge": -0.88, "angle_from_the_leaving_atom": 105}, {"atoms": "Sn6–O9", "group": "OH", "length_ang": 2.056, "bond_order": 0.59, "charge": -0.96, "hydrogen_bonds_accepted": 1, "angle_from_the_leaving_atom": 96}, {"atoms": "Sn6–F10", "group": "FH", "length_ang": 2.892, "bond_order": 0.07, "charge": -0.64, "hydrogen_bonds_accepted": 0, "angle_from_the_leaving_atom": 73}], "other_changing_bonds": [{"atoms": "O3–H33", "length_ang": 1.236, "bond_order": 0.4}, {"atoms": "F10–H33", "length_ang": 1.12, "bond_order": 0.43}]}, {"point": "intermediate 1", "what": "an intermediate with the bond whole, and a new group other than water on the metal", "molecules": "Sn₂C₃H₁₅O₅F + F⁻ + 2 H₂O", "free_energy_at_25_C_kJ_per_mol": {"ωB97M-V": -12.1, "PBE0-D3(BJ)": -4.1, "r²SCAN-D4": -23.4, "LC-ωPBE-D3(BJ)": -4.9, "ωB97M-V in C-PCM": -27.2}, "energy_without_thermal_terms_by_ωB97M-V_kJ_per_mol": -102.3, "centre": "Sn6", "centre's_charge": 1.76, "centre's_neighbours": [{"atoms": "Sn6–O5", "group": "O(Sn), which leaves", "length_ang": 2.004, "bond_order": 0.66, "charge": -1.02, "hydrogen_bonds_accepted": 1}, {"atoms": "Sn6–C7", "group": "CH₃", "length_ang": 2.134, "bond_order": 0.82, "charge": -0.87, "angle_from_the_leaving_atom": 113}, {"atoms": "Sn6–C8", "group": "CH₃", "length_ang": 2.129, "bond_order": 0.84, "charge": -0.87, "angle_from_the_leaving_atom": 112}, {"atoms": "Sn6–O9", "group": "OH₂", "length_ang": 2.435, "bond_order": 0.22, "charge": -0.77, "hydrogen_bonds_accepted": 0, "angle_from_the_leaving_atom": 83}, {"atoms": "Sn6–F10", "group": "F", "length_ang": 2.114, "bond_order": 0.37, "charge": -0.68, "hydrogen_bonds_accepted": 1, "angle_from_the_leaving_atom": 89}], "imaginary_modes_counted_as_real_per_cm": ["20i"]}, {"point": "held point 1", "what": "No lower saddle was found for this part, in which Sn6–F11 forms. In its place this is the structure relaxed with Sn6–F11 held apart, from which DFT falls to the bonded side when it's let go.", "force_left_on_that_bond_eV_per_ang": 0.07, "free_energy_at_25_C_kJ_per_mol": {"ωB97M-V": 4.1, "PBE0-D3(BJ)": 8.7, "r²SCAN-D4": -3.4, "LC-ωPBE-D3(BJ)": 7.2, "ωB97M-V in C-PCM": 1.9}, "energy_without_thermal_terms_by_ωB97M-V_kJ_per_mol": -74.6, "centre": "Sn6", "centre's_charge": 1.78, "centre's_neighbours": [{"atoms": "Sn6–O5", "group": "O(Sn), which leaves", "length_ang": 1.995, "bond_order": 0.67, "charge": -1.0, "hydrogen_bonds_accepted": 1}, {"atoms": "Sn6–C7", "group": "CH₃", "length_ang": 2.127, "bond_order": 0.85, "charge": -0.87, "angle_from_the_leaving_atom": 106}, {"atoms": "Sn6–C8", "group": "CH₃", "length_ang": 2.129, "bond_order": 0.84, "charge": -0.87, "angle_from_the_leaving_atom": 112}, {"atoms": "Sn6–F10", "group": "F", "length_ang": 2.04, "bond_order": 0.46, "charge": -0.66, "hydrogen_bonds_accepted": 1, "angle_from_the_leaving_atom": 96}, {"atoms": "Sn6–F11", "group": "F", "length_ang": 3.558, "bond_order": 0, "charge": -0.73, "hydrogen_bonds_accepted": 2, "angle_from_the_leaving_atom": 69}]}, {"point": "intermediate 2", "what": "an intermediate with the bond whole, and a new group other than water on the metal", "molecules": "Sn₂C₃H₁₃O₄F₂⁻ + 3 H₂O", "free_energy_at_25_C_kJ_per_mol": {"ωB97M-V": -34.4, "PBE0-D3(BJ)": -20.9, "r²SCAN-D4": -40.1, "LC-ωPBE-D3(BJ)": -25.2, "ωB97M-V in C-PCM": -42.5}, "energy_without_thermal_terms_by_ωB97M-V_kJ_per_mol": -121.5, "centre": "Sn6", "centre's_charge": 1.76, "centre's_neighbours": [{"atoms": "Sn6–O5", "group": "O(Sn), which leaves", "length_ang": 2.021, "bond_order": 0.62, "charge": -1.01, "hydrogen_bonds_accepted": 1}, {"atoms": "Sn6–C7", "group": "CH₃", "length_ang": 2.132, "bond_order": 0.83, "charge": -0.87, "angle_from_the_leaving_atom": 111}, {"atoms": "Sn6–C8", "group": "CH₃", "length_ang": 2.135, "bond_order": 0.82, "charge": -0.87, "angle_from_the_leaving_atom": 113}, {"atoms": "Sn6–F10", "group": "F", "length_ang": 2.134, "bond_order": 0.35, "charge": -0.7, "hydrogen_bonds_accepted": 1, "angle_from_the_leaving_atom": 88}, {"atoms": "Sn6–F11", "group": "F", "length_ang": 2.228, "bond_order": 0.28, "charge": -0.66, "hydrogen_bonds_accepted": 2, "angle_from_the_leaving_atom": 85}]}, {"point": "saddle 2", "what": "Between the two ends of its descents, H30 moves from O13 to O14 and H32 moves from O14 to O5.", "unstable_mode_per_cm": "268i", "that_mode_mostly_changes": ["O14–H30", "O13–H30"], "free_energy_at_25_C_kJ_per_mol": {"ωB97M-V": 8.8, "PBE0-D3(BJ)": 17.1, "r²SCAN-D4": -8.0, "LC-ωPBE-D3(BJ)": 16.2, "ωB97M-V in C-PCM": 1.5}, "energy_without_thermal_terms_by_ωB97M-V_kJ_per_mol": -73.3, "centre": "Sn6", "centre's_charge": 1.79, "centre's_neighbours": [{"atoms": "Sn6–O5", "group": "OH(Sn), which leaves", "length_ang": 2.081, "bond_order": 0.5, "charge": -0.87, "hydrogen_bonds_accepted": 0}, {"atoms": "Sn6–C7", "group": "CH₃", "length_ang": 2.125, "bond_order": 0.84, "charge": -0.87, "angle_from_the_leaving_atom": 110}, {"atoms": "Sn6–C8", "group": "CH₃", "length_ang": 2.127, "bond_order": 0.84, "charge": -0.86, "angle_from_the_leaving_atom": 109}, {"atoms": "Sn6–F10", "group": "F", "length_ang": 2.127, "bond_order": 0.36, "charge": -0.71, "hydrogen_bonds_accepted": 1, "angle_from_the_leaving_atom": 84}, {"atoms": "Sn6–F11", "group": "F", "length_ang": 2.168, "bond_order": 0.32, "charge": -0.67, "hydrogen_bonds_accepted": 2, "angle_from_the_leaving_atom": 84}], "other_changing_bonds": [{"atoms": "Sn2–O13", "length_ang": 2.306, "bond_order": 0.28}, {"atoms": "O5–H32", "length_ang": 1.056, "bond_order": 0.6}, {"atoms": "O13–H30", "length_ang": 1.102, "bond_order": 0.54}, {"atoms": "O14–H30", "length_ang": 1.357, "bond_order": 0.31}, {"atoms": "O14–H32", "length_ang": 1.465, "bond_order": 0.24}]}, {"point": "intermediate 3", "what": "an intermediate with the bond whole, and a new group other than water on the metal", "molecules": "Sn₂C₃H₁₃O₄F₂⁻ + 3 H₂O", "free_energy_at_25_C_kJ_per_mol": {"ωB97M-V": -35.9, "PBE0-D3(BJ)": -20.2, "r²SCAN-D4": -43.6, "LC-ωPBE-D3(BJ)": -22.6, "ωB97M-V in C-PCM": -46.9}, "energy_without_thermal_terms_by_ωB97M-V_kJ_per_mol": -127.8, "centre": "Sn6", "centre's_charge": 1.79, "centre's_neighbours": [{"atoms": "Sn6–O5", "group": "OH(Sn), which leaves", "length_ang": 2.07, "bond_order": 0.54, "charge": -0.87, "hydrogen_bonds_accepted": 0}, {"atoms": "Sn6–C7", "group": "CH₃", "length_ang": 2.13, "bond_order": 0.84, "charge": -0.87, "angle_from_the_leaving_atom": 111}, {"atoms": "Sn6–C8", "group": "CH₃", "length_ang": 2.129, "bond_order": 0.83, "charge": -0.87, "angle_from_the_leaving_atom": 111}, {"atoms": "Sn6–F10", "group": "F", "length_ang": 2.181, "bond_order": 0.31, "charge": -0.66, "hydrogen_bonds_accepted": 2, "angle_from_the_leaving_atom": 87}, {"atoms": "Sn6–F11", "group": "F", "length_ang": 2.129, "bond_order": 0.35, "charge": -0.7, "hydrogen_bonds_accepted": 1, "angle_from_the_leaving_atom": 84}]}, {"point": "held point 2", "what": "No lower saddle was found for this part, in which Sn6–O5 breaks. In its place this is the structure relaxed with O5–Sn6 held apart, from which DFT falls to the bonded side when it's let go.", "force_left_on_that_bond_eV_per_ang": 0.05, "free_energy_at_25_C_kJ_per_mol": {"ωB97M-V": 1.4, "PBE0-D3(BJ)": 14.3, "r²SCAN-D4": -5.7, "LC-ωPBE-D3(BJ)": 9.4, "ωB97M-V in C-PCM": -9.8}, "energy_without_thermal_terms_by_ωB97M-V_kJ_per_mol": -79.8, "centre": "Sn6", "centre's_charge": 1.82, "centre's_neighbours": [{"atoms": "Sn6–O5", "group": "OH(Sn), which leaves", "length_ang": 3.648, "bond_order": 0, "charge": -0.9, "hydrogen_bonds_accepted": 1}, {"atoms": "Sn6–C7", "group": "CH₃", "length_ang": 2.126, "bond_order": 0.83, "charge": -0.87, "angle_from_the_leaving_atom": 69}, {"atoms": "Sn6–C8", "group": "CH₃", "length_ang": 2.128, "bond_order": 0.83, "charge": -0.87, "angle_from_the_leaving_atom": 72}, {"atoms": "Sn6–O9", "group": "OH₂", "length_ang": 2.365, "bond_order": 0.25, "charge": -0.77, "hydrogen_bonds_accepted": 0, "angle_from_the_leaving_atom": 79}, {"atoms": "Sn6–F10", "group": "F", "length_ang": 2.015, "bond_order": 0.49, "charge": -0.68, "hydrogen_bonds_accepted": 0, "angle_from_the_leaving_atom": 158}, {"atoms": "Sn6–F11", "group": "F", "length_ang": 2.077, "bond_order": 0.42, "charge": -0.72, "hydrogen_bonds_accepted": 0, "angle_from_the_leaving_atom": 114}]}, {"point": "the products' complex", "molecules": "SnC₂H₇OF₂⁻ + SnCH₆O₃ + 3 H₂O", "free_energy_at_25_C_kJ_per_mol": {"ωB97M-V": -21.0, "PBE0-D3(BJ)": -14.3, "r²SCAN-D4": -29.4, "LC-ωPBE-D3(BJ)": -12.3, "ωB97M-V in C-PCM": -31.3}, "energy_without_thermal_terms_by_ωB97M-V_kJ_per_mol": -106.3, "centre": "Sn6", "centre's_charge": 1.79, "centre's_neighbours": [{"atoms": "Sn6–O5", "group": "OH(Sn), which leaves", "length_ang": 3.949, "bond_order": 0, "charge": -0.92, "hydrogen_bonds_accepted": 1}, {"atoms": "Sn6–C7", "group": "CH₃", "length_ang": 2.132, "bond_order": 0.83, "charge": -0.88}, {"atoms": "Sn6–C8", "group": "CH₃", "length_ang": 2.132, "bond_order": 0.83, "charge": -0.88}, {"atoms": "Sn6–O9", "group": "OH", "length_ang": 2.063, "bond_order": 0.56, "charge": -0.87, "hydrogen_bonds_accepted": 2}, {"atoms": "Sn6–F10", "group": "F", "length_ang": 2.169, "bond_order": 0.32, "charge": -0.67, "hydrogen_bonds_accepted": 2}, {"atoms": "Sn6–F11", "group": "F", "length_ang": 2.136, "bond_order": 0.35, "charge": -0.7, "hydrogen_bonds_accepted": 1}], "imaginary_modes_counted_as_real_per_cm": ["13i", "10i"]}], "barrier": {"at_25_C_kJ_per_mol": {"ωB97M-V": 43.3, "PBE0-D3(BJ)": 38.0, "r²SCAN-D4": 37.9, "LC-ωPBE-D3(BJ)": 41.4, "ωB97M-V in C-PCM": 44.0}, "range_over_the_methods_kJ_per_mol": 6.1, "that_range_as_percent_of_ωB97M-V's_barrier": 14, "by_ωB97M-V_it_runs": "from intermediate 2 to saddle 2", "its_parts_by_ωB97M-V_kJ_per_mol": {"energy_in_a_vacuum": 35.1, "the_continuum": 13.1, "zero_point_energy": -10.1, "thermal_enthalpy": -4.4, "minus_T_times_entropy": 9.6}, "the_same_rise_by_the_structures'_B3LYP-D4_kJ_per_mol": 37.0}, "rates": [{"celsius": 25, "barrier_by_ωB97M-V_kJ_per_mol": 43.3, "log10_of_the_rate_per_second_with_1_mol_per_L_of_etchant": {"ωB97M-V": 5.2, "PBE0-D3(BJ)": 6.1, "r²SCAN-D4": 6.2, "LC-ωPBE-D3(BJ)": 5.5, "ωB97M-V in C-PCM": 5.1}}, {"celsius": 80, "barrier_by_ωB97M-V_kJ_per_mol": 44.9, "log10_of_the_rate_per_second_with_1_mol_per_L_of_etchant": {"ωB97M-V": 6.2, "PBE0-D3(BJ)": 6.8, "r²SCAN-D4": 7.3, "LC-ωPBE-D3(BJ)": 6.5, "ωB97M-V in C-PCM": 6.1}}], "other_minima": [{"point": "intermediate 4", "what": "an intermediate with the bond whole, and a new group other than water on the metal", "molecules": "Sn₂C₃H₁₅O₅F + F⁻ + 2 H₂O", "free_energy_at_25_C_kJ_per_mol": {"ωB97M-V": -18.7, "PBE0-D3(BJ)": -7.2, "r²SCAN-D4": -29.2, "LC-ωPBE-D3(BJ)": -9.3, "ωB97M-V in C-PCM": -29.7}, "energy_without_thermal_terms_by_ωB97M-V_kJ_per_mol": -114.9, "centre": "Sn6", "centre's_charge": 1.77, "centre's_neighbours": [{"atoms": "Sn6–O5", "group": "OH(Sn), which leaves", "length_ang": 2.071, "bond_order": 0.54, "charge": -0.88, "hydrogen_bonds_accepted": 0}, {"atoms": "Sn6–C7", "group": "CH₃", "length_ang": 2.127, "bond_order": 0.84, "charge": -0.87, "angle_from_the_leaving_atom": 110}, {"atoms": "Sn6–C8", "group": "CH₃", "length_ang": 2.127, "bond_order": 0.84, "charge": -0.87, "angle_from_the_leaving_atom": 113}, {"atoms": "Sn6–O9", "group": "OH₂", "length_ang": 2.344, "bond_order": 0.28, "charge": -0.78, "hydrogen_bonds_accepted": 0, "angle_from_the_leaving_atom": 82}, {"atoms": "Sn6–F11", "group": "F", "length_ang": 2.105, "bond_order": 0.38, "charge": -0.69, "hydrogen_bonds_accepted": 1, "angle_from_the_leaving_atom": 84}]}], "ways_into_side_wells": [{"from": "intermediate 3", "to": "intermediate 4", "point": "saddle 3", "what": "Between the two ends of its descents, Sn6–F10 breaks.", "unstable_mode_per_cm": "61i", "that_mode_mostly_changes": ["Sn6–F10"], "free_energy_at_25_C_kJ_per_mol": {"ωB97M-V": 3.2, "PBE0-D3(BJ)": 20.4, "r²SCAN-D4": -3.8, "LC-ωPBE-D3(BJ)": 14.8, "ωB97M-V in C-PCM": -7.5}, "energy_without_thermal_terms_by_ωB97M-V_kJ_per_mol": -83.0, "centre": "Sn6", "centre's_charge": 1.75, "centre's_neighbours": [{"atoms": "Sn6–O5", "group": "OH(Sn), which leaves", "length_ang": 2.116, "bond_order": 0.47, "charge": -0.87, "hydrogen_bonds_accepted": 0}, {"atoms": "Sn6–C7", "group": "CH₃", "length_ang": 2.124, "bond_order": 0.84, "charge": -0.85, "angle_from_the_leaving_atom": 104}, {"atoms": "Sn6–C8", "group": "CH₃", "length_ang": 2.125, "bond_order": 0.84, "charge": -0.85, "angle_from_the_leaving_atom": 104}, {"atoms": "Sn6–F10", "group": "F", "length_ang": 2.634, "bond_order": 0.12, "charge": -0.74, "hydrogen_bonds_accepted": 2, "angle_from_the_leaving_atom": 142}, {"atoms": "Sn6–F11", "group": "F", "length_ang": 2.14, "bond_order": 0.35, "charge": -0.7, "hydrogen_bonds_accepted": 1, "angle_from_the_leaving_atom": 84}, {"atoms": "Sn6–O13", "group": "OH₂", "length_ang": 2.344, "bond_order": 0.26, "charge": -0.78, "hydrogen_bonds_accepted": 0, "angle_from_the_leaving_atom": 81}], "other_imaginary_modes_counted_as_real_per_cm": ["70i"]}, {"from": "intermediate 1", "to": "intermediate 4", "point": "saddle 4", "what": "Between the two ends of its descents, H32 moves from O14 to O5 and H33 moves from F11 to O14.", "unstable_mode_per_cm": "766i", "that_mode_mostly_changes": ["O5–H32", "O14–H32", "F11–H33", "O14–H33"], "free_energy_at_25_C_kJ_per_mol": {"ωB97M-V": 16.8, "PBE0-D3(BJ)": 18.5, "r²SCAN-D4": -4.4, "LC-ωPBE-D3(BJ)": 18.6, "ωB97M-V in C-PCM": 4.0}, "energy_without_thermal_terms_by_ωB97M-V_kJ_per_mol": -57.8, "centre": "Sn6", "centre's_charge": 1.76, "centre's_neighbours": [{"atoms": "Sn6–O5", "group": "O(Sn), which leaves", "length_ang": 2.03, "bond_order": 0.59, "charge": -0.95, "hydrogen_bonds_accepted": 1}, {"atoms": "Sn6–C7", "group": "CH₃", "length_ang": 2.13, "bond_order": 0.84, "charge": -0.86, "angle_from_the_leaving_atom": 112}, {"atoms": "Sn6–C8", "group": "CH₃", "length_ang": 2.128, "bond_order": 0.84, "charge": -0.87, "angle_from_the_leaving_atom": 111}, {"atoms": "Sn6–O9", "group": "OH₂", "length_ang": 2.384, "bond_order": 0.24, "charge": -0.78, "hydrogen_bonds_accepted": 0, "angle_from_the_leaving_atom": 81}, {"atoms": "Sn6–F10", "group": "F", "length_ang": 2.103, "bond_order": 0.38, "charge": -0.69, "hydrogen_bonds_accepted": 1, "angle_from_the_leaving_atom": 89}], "other_changing_bonds": [{"atoms": "O5–H32", "length_ang": 1.258, "bond_order": 0.37}, {"atoms": "F11–H33", "length_ang": 1.21, "bond_order": 0.35}, {"atoms": "O14–H32", "length_ang": 1.16, "bond_order": 0.47}, {"atoms": "O14–H33", "length_ang": 1.145, "bond_order": 0.49}]}], "net_reaction": {"about": "That bond's reaction with the neutral reagent, between separate molecules in the continuum with no explicit water, each at 1 mol/L but for water, which is pure. Against eight measured equilibria, ωB97M-V's net reactions are 28 kJ/mol (109%) too favourable for the four in which HF replaces a borate's OH, and 6 (47%) off on average for the rest. Against the NBS tables (Wagman et al., J. Phys. Chem. Ref. Data 11, Suppl. 2, 1982), ωB97M-V in SMD hydrates a lone HF 14 kJ/mol (43%) too weakly, and a water 4 kJ/mol (16%) too strongly, which by itself makes the side with HF too high.", "smiles": "F + [CH3][Sn]([CH3])([OH])[O][Sn]([CH3])([OH])[OH] >> [CH3][Sn]([CH3])([OH])[F] + [CH3][Sn]([OH])([OH])[OH]", "free_energy_at_25_C_kJ_per_mol": {"ωB97M-V": -50.5, "PBE0-D3(BJ)": -47.9, "r²SCAN-D4": -50.7, "LC-ωPBE-D3(BJ)": -50.4, "CCSD(T)": -41.8, "ωB97M-V in C-PCM": -45.0}, "energy_without_thermal_terms_by_ωB97M-V_kJ_per_mol": -29.8}, "other_saddles_or_held_points": {"about": "These are the structures' own B3LYP-D4 energies, with no thermal terms, above the reactants' complex. None is on the paths above.", "list": [{"between": ["the products' complex", "intermediate 4"], "is_a_saddle": false, "energy_kJ_per_mol": 20.1, "changing_bonds_ang": ["O–Sn 3.65"]}, {"between": ["the reactants' complex", "intermediate 4"], "is_a_saddle": false, "energy_kJ_per_mol": 30.4, "changing_bonds_ang": ["Sn–F 3.47"]}]}, "starts_in_the_search": 10370, "series": ["Sn(OH)–OSn(OH)₂CH₃, with OH or CH₃ on the centre, in which what changes is the number of CH₃ groups on the centre", "Sn(CH₃)₂(OH)–OSn(OH)₂CH₃ with each etchant"], "structures_ang": {"the separate cluster": ["C -0.303 2.762 0.240", "Sn -0.181 1.113 -1.106", "C -0.984 0.934 -3.074", "O 1.833 0.722 -1.176", "O -0.809 -0.524 -0.095", "Sn 0.174 -1.406 1.383", "C -0.379 -3.389 1.895", "O -0.074 -0.210 2.993", "O 2.107 -1.168 0.878", "H 0.204 2.470 1.172", "H 0.192 3.637 -0.204", "H -1.360 2.987 0.442", "H -2.081 0.984 -3.017", "H -0.669 -0.034 -3.487", "H -0.601 1.756 -3.695", "H 2.083 0.279 -2.002", "H 0.272 -3.721 2.714", "H -1.430 -3.380 2.215", "H -0.246 -4.025 1.010", "H 0.105 0.718 2.768", "H 2.148 -0.506 0.146"], "the reactants' complex": ["C -1.100 -0.537 -3.703", "Sn 0.102 -0.393 -1.955", "O 1.967 0.345 -1.857", "O 0.789 -2.347 -1.673", "O -0.694 -0.319 -0.127", "Sn 0.350 -0.484 1.583", "C 2.467 -0.724 1.456", "C -1.003 -0.783 3.195", "O 0.473 1.710 1.732", "F -1.672 2.874 1.999", "F 1.495 2.598 -0.420", "O -0.487 1.986 -1.933", "O -2.564 1.625 -0.112", "O 0.215 -2.828 0.877", "H -1.106 -1.581 -4.040", "H -0.672 0.120 -4.471", "H -2.113 -0.205 -3.439", "H 1.944 1.181 -1.334", "H 0.391 -2.960 -2.310", "H 2.791 -1.375 2.281", "H 2.710 -1.190 0.493", "H 2.946 0.260 1.537", "H -2.022 -0.602 2.824", "H -0.763 -0.073 3.998", "H -0.910 -1.815 3.559", "H -0.434 2.204 1.859", "H -1.974 0.829 -0.053", "H -1.302 2.038 -1.378", "H 0.238 2.365 -1.352", "H 0.899 2.094 0.896", "H -2.299 2.156 0.689", "H 0.892 -3.396 1.279", "H 0.445 -2.774 -0.102"], "saddle 1": ["C 0.781 2.790 -2.428", "Sn 0.780 1.361 -0.859", "O 2.358 0.056 -1.546", "O -0.908 2.482 0.202", "O -0.396 -0.223 -0.831", "Sn -0.317 -1.754 0.488", "C 1.501 -1.969 1.589", "C -1.460 -3.311 -0.421", "O -1.503 -0.874 1.919", "F 1.749 -2.219 -1.481", "F -2.896 1.230 0.950", "O -2.983 0.216 -1.514", "O 1.730 1.702 0.895", "O 0.197 0.956 3.117", "H 1.615 2.569 -3.106", "H -0.180 2.716 -2.953", "H 0.895 3.785 -1.977", "H 3.226 0.200 -1.139", "H -1.733 1.946 0.536", "H 2.149 -1.111 1.366", "H 1.252 -1.982 2.659", "H 1.999 -2.903 1.299", "H -0.854 -3.810 -1.190", "H -2.353 -2.860 -0.876", "H -1.756 -4.034 0.352", "H -2.084 -0.175 1.532", "H 0.747 1.225 2.347", "H -2.021 0.003 -1.427", "H -0.422 0.282 2.739", "H 2.573 1.224 0.933", "H -0.602 3.011 0.955", "H -3.150 0.613 -0.626", "H 2.065 -1.144 -1.504"], "intermediate 1": ["C 2.000 -2.043 0.917", "Sn 0.572 -1.585 -0.594", "O 1.939 -0.907 -2.046", "O -0.284 -2.810 -1.935", "O -0.457 0.128 -0.570", "Sn 0.157 1.910 0.111", "C 1.692 1.768 1.586", "C -0.666 3.516 -1.020", "O 1.817 1.681 -1.656", "F -1.398 1.867 1.542", "F -2.793 -3.020 -0.938", "O -1.089 -2.422 0.816", "O -1.944 -0.511 2.537", "O -3.036 -0.374 -1.267", "H 1.583 -1.742 1.886", "H 2.923 -1.489 0.700", "H 2.189 -3.125 0.903", "H 1.600 -1.061 -2.941", "H -1.225 -2.977 -1.679", "H 1.496 0.865 2.181", "H 2.673 1.693 1.098", "H 1.655 2.656 2.232", "H -1.418 4.038 -0.414", "H -1.133 3.093 -1.922", "H 0.140 4.205 -1.305", "H -1.468 -0.569 3.379", "H -1.867 -2.680 0.221", "H -1.415 -1.722 1.443", "H 1.941 0.694 -1.853", "H -1.733 0.391 2.182", "H 2.691 2.013 -1.400", "H -2.112 -0.121 -1.015", "H -3.029 -1.359 -1.178"], "held point 1": ["C -1.210 -3.148 0.327", "Sn 0.364 -1.756 0.667", "O 1.664 -1.753 2.208", "O 1.782 -2.626 -0.579", "O 0.537 0.022 -0.230", "Sn -0.839 1.177 -1.099", "C 0.072 3.079 -1.384", "C -2.816 0.624 -0.537", "O 0.792 -2.051 -3.105", "F -0.684 0.320 -2.943", "F -0.700 1.737 2.412", "O 2.888 1.183 0.100", "O 1.736 2.677 2.223", "O -1.019 -0.667 2.200", "H -2.092 -2.592 -0.018", "H -1.432 -3.662 1.272", "H -0.879 -3.864 -0.436", "H 1.260 -1.344 2.990", "H 2.642 -2.183 -0.514", "H -0.574 3.699 -2.020", "H 1.046 2.914 -1.866", "H 0.209 3.550 -0.402", "H -2.867 -0.474 -0.532", "H -3.521 1.041 -1.269", "H -3.024 1.021 0.466", "H 1.170 -2.239 -2.210", "H -0.882 0.371 2.283", "H 2.165 2.192 1.487", "H 3.040 1.736 -0.681", "H 2.017 0.723 -0.076", "H 0.814 2.306 2.275", "H 0.295 -1.215 -3.002", "H -1.957 -0.798 1.992"], "intermediate 2": ["C -1.349 -2.908 0.631", "Sn 0.484 -1.828 0.611", "O 1.976 -2.081 1.941", "O 1.490 -2.863 -0.863", "O 0.717 -0.024 -0.196", "Sn -0.720 1.236 -0.854", "C 0.059 3.189 -1.200", "C -2.659 0.346 -0.934", "O 0.175 -2.033 -3.175", "F -0.263 0.604 -2.840", "F -1.018 1.735 1.296", "O 2.914 1.242 0.559", "O 1.292 2.800 2.254", "O -0.432 -0.499 2.469", "H -2.171 -2.189 0.525", "H -1.426 -3.441 1.588", "H -1.338 -3.616 -0.208", "H 1.777 -1.587 2.752", "H 2.412 -2.574 -0.945", "H -0.171 3.492 -2.231", "H 1.148 3.151 -1.056", "H -0.386 3.895 -0.486", "H -2.570 -0.622 -1.446", "H -3.335 1.004 -1.498", "H -3.039 0.202 0.086", "H 0.671 -2.331 -2.376", "H -0.721 0.379 2.091", "H 1.937 2.314 1.695", "H 3.209 1.760 -0.204", "H 2.107 0.743 0.236", "H 0.424 2.465 1.939", "H 0.028 -1.069 -3.038", "H -1.222 -0.890 2.873"], "saddle 2": ["C -0.390 -0.876 -3.199", "Sn -1.435 -0.787 -1.349", "O -3.435 -0.597 -1.188", "O -1.373 -2.732 -0.710", "O -0.558 -0.164 0.418", "Sn 1.130 -0.920 1.371", "C 1.154 -0.315 3.408", "C 2.310 -1.977 -0.048", "O 0.823 3.086 1.892", "F -0.112 -2.606 1.743", "F 2.049 0.942 0.750", "O 1.307 1.983 -1.646", "O -1.541 1.511 -1.521", "O -1.472 2.133 0.832", "H -0.763 -0.083 -3.859", "H -0.558 -1.870 -3.635", "H 0.676 -0.727 -2.981", "H -3.814 -1.451 -0.923", "H -1.020 -2.786 0.204", "H 1.097 -1.205 4.048", "H 2.075 0.248 3.608", "H 0.278 0.329 3.574", "H 3.343 -1.608 -0.008", "H 1.879 -1.778 -1.040", "H 2.273 -3.053 0.169", "H -0.078 2.831 1.565", "H 1.379 2.359 1.541", "H 1.563 1.589 -0.782", "H 0.336 1.885 -1.681", "H -1.625 1.913 -0.499", "H -2.269 1.848 -2.065", "H -0.906 0.787 0.719", "H -2.323 2.090 1.292"], "intermediate 3": ["C 1.051 -2.443 2.238", "Sn -0.631 -2.198 0.945", "O -1.430 -4.121 0.917", "O -2.460 -1.583 1.492", "O -0.131 -0.011 0.696", "Sn -1.191 1.517 -0.214", "C -0.683 3.412 0.615", "C -2.475 0.744 -1.728", "O 2.655 2.733 -0.542", "F 0.469 1.692 -1.617", "F -2.629 1.099 1.299", "O 2.623 0.069 0.362", "O 1.606 -0.714 -2.132", "O -0.392 -2.206 -1.082", "H 1.955 -2.490 1.615", "H 0.924 -3.379 2.798", "H 1.108 -1.585 2.921", "H -0.723 -4.781 0.870", "H -2.543 -0.603 1.483", "H -0.458 4.114 -0.198", "H 0.207 3.276 1.247", "H -1.522 3.779 1.221", "H -2.804 -0.254 -1.410", "H -1.930 0.684 -2.678", "H -3.345 1.408 -1.829", "H 3.315 2.871 -1.237", "H 0.898 -1.318 -1.790", "H 2.449 -0.333 -0.519", "H 2.786 1.014 0.148", "H 0.851 0.091 0.622", "H 1.193 0.176 -2.066", "H 1.840 2.429 -1.014", "H -0.587 -3.089 -1.433"], "held point 2": ["C -1.706 1.006 -2.475", "Sn 0.236 1.036 -1.589", "O 1.451 2.687 -1.659", "O -0.480 1.750 0.290", "O 1.062 -0.494 -0.498", "Sn -1.566 -1.864 1.630", "C -1.938 -2.326 -0.411", "C -0.044 -1.075 2.891", "O -2.381 0.319 1.231", "F -3.301 -1.934 2.652", "F -1.266 -3.837 2.206", "O 2.929 0.358 1.226", "O 1.245 0.341 -3.286", "O 3.981 1.908 -0.888", "H -1.848 1.953 -3.016", "H -2.463 0.905 -1.688", "H -1.766 0.164 -3.178", "H 1.188 3.313 -0.966", "H 0.222 1.785 0.958", "H -2.905 -2.846 -0.463", "H -1.971 -1.401 -0.998", "H -1.137 -2.983 -0.773", "H -0.444 -1.049 3.915", "H 0.221 -0.064 2.559", "H 0.831 -1.737 2.845", "H -2.696 0.748 2.042", "H 1.487 -1.122 -1.103", "H 3.405 -0.418 1.556", "H 2.223 -0.007 0.623", "H -1.624 0.917 0.868", "H 2.207 0.398 -3.177", "H 3.101 2.221 -1.211", "H 3.745 1.346 -0.117"], "the products' complex": ["C 0.956 3.858 -2.294", "Sn 1.264 2.201 -1.010", "O 2.810 2.440 0.247", "O 1.624 0.492 -1.989", "O -0.312 1.844 0.184", "Sn -0.140 -2.079 0.599", "C -1.075 -1.754 -1.289", "C 0.713 -3.771 1.578", "O 0.071 -0.349 1.702", "F 1.790 -1.519 -0.217", "F -2.004 -2.254 1.627", "O 2.772 0.072 1.741", "O -2.783 1.489 -0.772", "O -3.895 -0.478 0.916", "H 0.772 4.745 -1.673", "H 0.085 3.643 -2.928", "H 1.857 3.993 -2.907", "H 2.875 1.643 0.828", "H 1.695 -0.264 -1.357", "H -1.222 -0.673 -1.412", "H -0.424 -2.135 -2.087", "H -2.044 -2.270 -1.306", "H 1.252 -3.413 2.467", "H -0.085 -4.463 1.877", "H 1.414 -4.269 0.895", "H -3.182 -1.112 1.161", "H -3.260 2.317 -0.614", "H 1.819 0.065 1.992", "H 2.739 -0.545 0.979", "H -0.168 1.041 0.758", "H -3.468 0.187 0.332", "H -0.589 -0.340 2.413", "H -1.857 1.658 -0.441"], "intermediate 4": ["C 2.658 -1.470 1.732", "Sn 0.530 -1.361 1.661", "O 0.117 -3.114 2.695", "O -0.664 -0.336 2.913", "O 0.656 0.515 0.463", "Sn -0.767 1.954 0.021", "C 0.176 3.795 -0.474", "C -2.745 1.174 -0.032", "O -0.354 1.215 -2.165", "F 2.020 0.401 -1.749", "F -0.806 2.258 2.104", "O -1.654 -1.149 -2.232", "O 1.622 -2.206 -1.921", "O -0.472 -2.071 0.012", "H 2.950 -2.402 2.235", "H 3.033 -0.599 2.286", "H 3.037 -1.452 0.702", "H -0.826 -3.197 2.900", "H -0.703 0.621 2.697", "H 0.112 4.477 0.385", "H -0.327 4.230 -1.348", "H 1.228 3.583 -0.713", "H -2.700 0.130 0.307", "H -3.132 1.223 -1.057", "H -3.372 1.766 0.647", "H 0.613 0.928 -2.155", "H 0.887 -2.279 -1.275", "H -1.309 -1.725 -2.931", "H -1.245 -1.494 -1.393", "H 1.276 0.415 -0.316", "H 1.826 -1.236 -1.910", "H -0.859 0.366 -2.294", "H -0.805 -2.961 0.207"], "saddle 3": ["C -0.043 -2.523 3.217", "Sn -1.032 -2.125 1.369", "O -2.213 -3.832 1.321", "O -2.651 -0.968 1.098", "O 0.157 -0.233 1.149", "Sn 0.020 1.395 -0.195", "C 0.672 3.060 0.950", "C -0.782 0.524 -1.960", "O -0.554 4.221 -2.731", "F 1.397 2.682 -2.036", "F -1.958 1.594 0.597", "O 2.112 -1.766 -1.538", "O 2.230 0.746 -0.636", "O -0.144 -2.600 -0.409", "H -0.383 -1.787 3.959", "H 1.040 -2.426 3.063", "H -0.297 -3.541 3.543", "H -2.871 -3.794 0.611", "H -2.424 -0.020 0.956", "H 0.375 2.886 1.993", "H 0.183 3.964 0.563", "H 1.762 3.153 0.868", "H 0.035 0.105 -2.560", "H -1.309 1.304 -2.525", "H -1.482 -0.264 -1.653", "H 0.208 3.626 -2.476", "H 2.254 -0.172 -1.029", "H 1.282 -2.107 -1.096", "H 2.830 -2.325 -1.205", "H 1.078 -0.390 1.413", "H 2.270 1.406 -1.376", "H -1.343 3.689 -2.553", "H -0.421 -3.485 -0.693"], "saddle 4": ["C 1.410 -1.947 2.002", "Sn 1.014 -1.542 -0.061", "O 1.723 -2.521 -1.696", "O -0.640 -2.823 -0.127", "O -0.182 0.012 -0.646", "Sn -0.547 1.755 0.328", "C 0.211 1.722 2.318", "C -1.264 3.249 -1.007", "O 1.663 2.204 -0.446", "F -2.456 1.020 0.819", "F -1.876 -2.740 -2.612", "O -2.542 -1.637 1.418", "O 2.640 -0.153 -0.354", "O -1.546 -0.410 -2.597", "H 2.286 -1.375 2.333", "H 1.588 -3.026 2.117", "H 0.521 -1.654 2.576", "H 2.536 -2.079 -1.988", "H -1.051 -2.858 -1.017", "H 0.992 0.952 2.366", "H 0.641 2.705 2.558", "H -0.604 1.481 3.013", "H -1.261 2.825 -2.021", "H -0.598 4.121 -0.963", "H -2.286 3.532 -0.719", "H 3.323 -0.281 0.322", "H -2.505 -0.684 1.189", "H -1.853 -2.066 0.843", "H 2.143 1.295 -0.386", "H -1.036 -0.153 -3.380", "H 2.157 2.814 0.123", "H -0.888 -0.196 -1.666", "H -1.711 -1.542 -2.640"]}, "run_times": ["search by a learned potential (OrbMol-v2) plus a model of solvation (33 atoms): 727 s on 32 vCPUs (AMD EPYC).", "convergence of saddles, with the descents to their ends, by B3LYP-D4 in C-PCM water, in PySCF, 15 runs (33 atoms): 510 to 1,606 s each on 16 vCPUs (AMD EPYC, Intel Xeon).", "relaxation of the lowest candidates by B3LYP-D4 in C-PCM water, in PySCF, 11 runs (33 atoms): 110 to 1,477 s each on 16 vCPUs (AMD EPYC, Intel Xeon).", "search by a learned potential (OrbMol-v2) plus a model of solvation, 10 runs (11 to 33 atoms): 76 to 3,314 s each on 16 vCPUs (AMD EPYC, Intel Xeon).", "vibrations by B3LYP-D4 in C-PCM water, in PySCF, 17 runs (33 atoms): 1,008 to 4,030 s each on 32 vCPUs (AMD EPYC, Intel Xeon).", "def2-TZVPD single points in PySCF, in four functionals in SMD water, and in ωB97M-V also in C-PCM and a vacuum, 23 runs (33 atoms): 785 to 1,599 s each on 8 vCPUs (AMD EPYC, Intel Xeon).", "relaxed scan of a bond by B3LYP-D4 in C-PCM water, in PySCF (33 atoms): 2,712 s on 16 vCPUs (AMD EPYC).", "relaxation of the lowest candidates by B3LYP-D4 in C-PCM water, in PySCF (21 atoms): 451 s on 8 vCPUs (AMD EPYC).", "vibrations by B3LYP-D4 in C-PCM water, in PySCF (21 atoms): 457 s on 16 vCPUs (AMD EPYC).", "relaxation of the lowest candidates by B3LYP-D4 in C-PCM water, in PySCF, 7 runs (2 to 12 atoms): 12 to 130 s each on 4 vCPUs (AMD EPYC, Intel Xeon).", "vibrations by B3LYP-D4 in C-PCM water, in PySCF, 6 runs (2 to 12 atoms): 7 to 194 s each on 4 vCPUs (AMD EPYC, Intel Xeon).", "def2-TZVPD single points in PySCF, in four functionals in SMD water, and in ωB97M-V also in C-PCM and a vacuum, 6 runs (2 to 21 atoms): 11 to 450 s each on 4 vCPUs (AMD EPYC, Intel Xeon).", "search by a learned potential (OrbMol-v2) plus a model of solvation (2 atoms): 11 s on 4 vCPUs (AMD EPYC)."]}